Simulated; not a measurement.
{"formula": "La3Cu2Zn2Si4", "space_group": "Immm", "property": "electric field gradients and quadrupole couplings", "method": {"name": "r²SCAN", "program": "dft", "known_error": "In our tests on 74 crystals, 83 quadrupole couplings of various elements lay typically 10% from the measured ones, and within 25% four times in five, though small ones can be far off."}, "notes": ["The gradients are for atoms at rest. Vzz is the tensor's principal value of largest size. A coupling is the size of eQVzz/h, for the isotope's tabulated quadrupole moment Q (Stone, IAEA, INDC(NDS)-0833, 2021). A site's number counts its element's sites in the structure's order."], "values": {"sites": {"La1": {"Vzz_1e21_V_per_m2": 3.44, "asymmetry": 0.43, "isotope": "139La", "quadrupole_coupling_size_MHz": 17.1, "highest_NQR_line_MHz": 3.6}, "La2": {"Vzz_1e21_V_per_m2": -4.13, "asymmetry": 0.32, "isotope": "139La", "quadrupole_coupling_size_MHz": 20.6, "highest_NQR_line_MHz": 4.37}, "Cu": {"Vzz_1e21_V_per_m2": 5.1, "asymmetry": 0.37, "Vzz_axis": "along b", "isotope": "63Cu", "quadrupole_coupling_size_MHz": 27.1, "highest_NQR_line_MHz": 13.9}, "Zn": {"Vzz_1e21_V_per_m2": -3.38, "asymmetry": 0.26, "isotope": "67Zn", "quadrupole_coupling_size_MHz": 9.96, "highest_NQR_line_MHz": 2.95}, "Si1": {"Vzz_1e21_V_per_m2": 2.15, "asymmetry": 0.02}, "Si2": {"Vzz_1e21_V_per_m2": -0.15, "asymmetry": 0.68}}}, "structure": {"cell": {"a": 4.2, "b": 4.277, "c": 24.493}, "sites": [["La", "2a", 0, 0, 0], ["La", "4j", 0.5, 0, 0.146], ["Cu", "4j", 0.5, 0, 0.4055], ["Zn", "4i", 0, 0, 0.2501], ["Si", "4i", 0, 0, 0.4505], ["Si", "4j", 0.5, 0, 0.3092]], "relaxed_in": "r²SCAN", "starting_structure": "a calculated one from the Open Quantum Materials Database"}, "ground_state": {"method": "r²SCAN", "program": "dft", "energy_above_hull_meV_per_atom": 25, "magnetic_order": "none"}, "notes_on_the_results": {"notes": ["By Löwdin's projections, Cu's d orbitals hold 9.68 electrons, and dxy + dx²−y² − (dxz + dyz)/2 − dz² is −0.05, with z along the axis of Vzz. These counts move charge from anions to cations, so they compare only between sites with like neighbours, and to about 0.03 electron. A positive imbalance makes Vzz more positive, but uneven p orbitals, which aren't counted, often outweigh it.", "At La1, La2, Zn, Si1 and Si2, a coarser mesh of k-points may change the gradient by up to a quarter, or by 0.04 × 10²¹ V/m² where it is small."]}, "run_times": {"this_property": ["r²SCAN single point with electric field gradients (11 atoms, 880 k-points): 10 s on 16 vCPUs (AMD EPYC).", "r²SCAN single point with electric field gradients (11 atoms, 400 k-points): 31 s on 4 vCPUs (AMD EPYC).", "r²SCAN single point (11 atoms, 400 k-points): 43 s on 4 vCPUs (AMD EPYC).", "Together these used 7.6 vCPU-minutes."]}}